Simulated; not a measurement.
{"series": "K through openings in monolayer 1T-HfS₂", "what_changes": "the opening", "about": "These values are gathered from the members' own records, and the series may have further members that aren't given here. A pair of members is compared in the methods that have both. The methods disagree on it if two put it in opposite orders, each by more than any stated margin, and it's otherwise too close to tell if one is within that margin. Signs are counted likewise. A percentage is null where the mean size is within the margin. Agreement between methods doesn't show that they're right.", "quantities": [{"quantity": "the barrier for one neutral atom to pass through, from where it lands on the upper face (0 where it falls into the opening; a low one can hide a deep trap, as it leaves out the energy to get away), in eV", "methods_and_checks": ["Plane-wave PAW DFT in our DFT code, on a neutral, free-standing sheet. r²SCAN+rVV10 (in TaS₂ and NbS₂, rev-vdW-DF2) relaxed the minima and paths, which the learned potential PET-MAD-S 1.6 proposed, and the other functionals are single points at its structures. The barriers are unchecked, as we found no measured one for a metal's passage through a known opening. Against related measurements, mostly on supported sheets or bulk crystals, r²SCAN+rVV10 missed two of our marks. Taking a top under the free atom's energy plus 0.3 eV as passable, it gave 4 of 5 reported outcomes (3 of them inferred with DFT's help), but not the only one that was blocked, Au at bilayer silica. For K on graphene it gave a binding 46% (0.46 eV) stronger, and a height just over 7% lower, than those on graphite, against marks of 25% and 7%. It met our marks on 6 bond lengths in graphene's holes (1.2% off on average; 4 are EXAFS fits of N-doped carbon powders) and on adatoms' sites and magnetism (5 of 6 right, but not Co's site). The search can miss a lower path or minimum. A second one, with other random starts and twice the effort, moved 5 of 58 random cases' barriers by over 0.1 eV: one down by 0.4 eV (53%), and four up by 8 to 14%. Another learned potential led DFT to a barrier over 0.1 eV lower in 2 of 27 (by 4 to 5%), and to such a deeper minimum in 1 of 28 (by 7% of its binding). Cells about twice as large moved 10 barriers by 0.05 eV on average (1.5% of their mean, but 45% of the smallest), and their binding energies by up to 7%, though the cases that depend most on the k-mesh weren't among them. In 4 cases VASP, on the same structures, differed by up to 0.02 eV in the barrier (at most 8%) and up to 0.13 eV in the binding energy (29% of that one)."], "members": [{"member": "no defect", "note": "The finer k-mesh moved r²SCAN+rVV10's barrier from 6.50 to 7.02 eV, so it probably depends on the cell's size too. On that mesh the guest leaves a band partly filled, which at this coverage costs an energy that a lone atom wouldn't pay.", "r²SCAN+rVV10": 7.02, "HSE06+rVV10": 7.08, "rev-vdW-DF2": 6.4, "RPBE": 6.32}, {"member": "one S vacancy in the upper face", "r²SCAN+rVV10": 4.65, "HSE06+rVV10": 4.55, "rev-vdW-DF2": 4.22, "RPBE": 4.51}, {"member": "two S vacancies, one in each face and as close as they can be", "r²SCAN+rVV10": 2.98, "HSE06+rVV10": 2.99, "rev-vdW-DF2": 2.68, "RPBE": 2.86}], "agreement": {"margin": 0.1, "all methods": {"on_each_member's_sign": {"agree": 3, "disagree": 0}, "on_each_pair's_order": {"agree": 3, "disagree": 0}}, "HSE06+rVV10 against r²SCAN+rVV10": {"on_each_member's_sign": {"agree": 3, "disagree": 0}, "on_each_pair's_order": {"agree": 3, "disagree": 0}, "mean_difference": -0.01, "mean_absolute_difference_as_percent_of_the_mean_size": 1.2, "mean_absolute_difference_in_changes_between_members_as_percent_of_their_mean_size": 4.0}, "rev-vdW-DF2 against r²SCAN+rVV10": {"on_each_member's_sign": {"agree": 3, "disagree": 0}, "on_each_pair's_order": {"agree": 3, "disagree": 0}, "mean_difference": -0.45, "mean_absolute_difference_as_percent_of_the_mean_size": 9.2, "mean_absolute_difference_in_changes_between_members_as_percent_of_their_mean_size": 7.9}, "RPBE against r²SCAN+rVV10": {"on_each_member's_sign": {"agree": 3, "disagree": 0}, "on_each_pair's_order": {"agree": 3, "disagree": 0}, "mean_difference": -0.32, "mean_absolute_difference_as_percent_of_the_mean_size": 6.6, "mean_absolute_difference_in_changes_between_members_as_percent_of_their_mean_size": 14.4}}}, {"quantity": "the atom's binding energy in the deepest minimum that was found at the opening with the sheet's atoms in their places, from the free atom (positive where it binds), in eV", "methods_and_checks": ["Plane-wave PAW DFT in our DFT code, on a neutral, free-standing sheet. r²SCAN+rVV10 (in TaS₂ and NbS₂, rev-vdW-DF2) relaxed the minima and paths, which the learned potential PET-MAD-S 1.6 proposed, and the other functionals are single points at its structures. The barriers are unchecked, as we found no measured one for a metal's passage through a known opening. Against related measurements, mostly on supported sheets or bulk crystals, r²SCAN+rVV10 missed two of our marks. Taking a top under the free atom's energy plus 0.3 eV as passable, it gave 4 of 5 reported outcomes (3 of them inferred with DFT's help), but not the only one that was blocked, Au at bilayer silica. For K on graphene it gave a binding 46% (0.46 eV) stronger, and a height just over 7% lower, than those on graphite, against marks of 25% and 7%. It met our marks on 6 bond lengths in graphene's holes (1.2% off on average; 4 are EXAFS fits of N-doped carbon powders) and on adatoms' sites and magnetism (5 of 6 right, but not Co's site). The search can miss a lower path or minimum. A second one, with other random starts and twice the effort, moved 5 of 58 random cases' barriers by over 0.1 eV: one down by 0.4 eV (53%), and four up by 8 to 14%. Another learned potential led DFT to a barrier over 0.1 eV lower in 2 of 27 (by 4 to 5%), and to such a deeper minimum in 1 of 28 (by 7% of its binding). Cells about twice as large moved 10 barriers by 0.05 eV on average (1.5% of their mean, but 45% of the smallest), and their binding energies by up to 7%, though the cases that depend most on the k-mesh weren't among them. In 4 cases VASP, on the same structures, differed by up to 0.02 eV in the barrier (at most 8%) and up to 0.13 eV in the binding energy (29% of that one)."], "members": [{"member": "no defect", "note": "The finer k-mesh moved r²SCAN+rVV10's barrier from 6.50 to 7.02 eV, so it probably depends on the cell's size too. On that mesh the guest leaves a band partly filled, which at this coverage costs an energy that a lone atom wouldn't pay.", "r²SCAN+rVV10": 2.8, "HSE06+rVV10": 2.66, "rev-vdW-DF2": 2.65, "RPBE": 2.34}, {"member": "one S vacancy in the upper face", "note": "In r²SCAN+rVV10 a minimum away from the opening lies 0.16 eV deeper.", "r²SCAN+rVV10": 2.58, "HSE06+rVV10": 2.5, "rev-vdW-DF2": 2.32, "RPBE": 2.06}, {"member": "two S vacancies, one in each face and as close as they can be", "r²SCAN+rVV10": 2.58, "HSE06+rVV10": 2.55, "rev-vdW-DF2": 2.38, "RPBE": 2.09}], "agreement": {"margin": 0.1, "all methods": {"on_each_member's_sign": {"agree": 3, "disagree": 0}, "on_each_pair's_order": {"agree": 2, "disagree": 0, "too_close_to_tell": 1}}, "HSE06+rVV10 against r²SCAN+rVV10": {"on_each_member's_sign": {"agree": 3, "disagree": 0}, "on_each_pair's_order": {"agree": 2, "disagree": 0, "too_close_to_tell": 1}, "mean_difference": -0.0833, "mean_absolute_difference_as_percent_of_the_mean_size": 3.1, "mean_absolute_difference_in_changes_between_members_as_percent_of_their_mean_size": 50.0}, "rev-vdW-DF2 against r²SCAN+rVV10": {"on_each_member's_sign": {"agree": 3, "disagree": 0}, "on_each_pair's_order": {"agree": 2, "disagree": 0, "too_close_to_tell": 1}, "mean_difference": -0.203, "mean_absolute_difference_as_percent_of_the_mean_size": 7.7, "mean_absolute_difference_in_changes_between_members_as_percent_of_their_mean_size": 50.0}, "RPBE against r²SCAN+rVV10": {"on_each_member's_sign": {"agree": 3, "disagree": 0}, "on_each_pair's_order": {"agree": 2, "disagree": 0, "too_close_to_tell": 1}, "mean_difference": -0.49, "mean_absolute_difference_as_percent_of_the_mean_size": 18.5, "mean_absolute_difference_in_changes_between_members_as_percent_of_their_mean_size": 27.3}}}]}